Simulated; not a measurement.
{"formula": "TaSe2", "space_group": "R3m", "property": "shifts of the vibrations at Γ with pressure", "method": {"name": "harmonic modes at Γ, from force constants by displacements in r²SCAN+rVV10, in cells with 1% less and more volume, with the shape and atoms relaxed, in the same magnetic order", "program": "The DFT code, with our own scripts for the modes and their slopes", "known_error": "We haven't tested a magnet's slopes against measurement, but in 14 insulators without moments, half of 62 measured slopes, all under 10 cm⁻¹ per GPa, were met within 0.4."}, "notes": ["A Grüneisen parameter is −d ln ν/d ln V, and a slope is that times the frequency over the bulk modulus, both at zero pressure and 0 K.", "In our tests, two codes' Grüneisen parameters differed by up to 0.15 for lines above 170 cm⁻¹, and mostly by up to 0.4 for those from 90 to 150, and none under 90 was compared. For a line near 90 cm⁻¹ that pressure softens fast, they were −5.9 and −4.4.", "Polar modes are taken at their transverse frequencies.", "The magnetic order lowers the symmetry, and so splits some lines. Their means are given.", "The values leave out spin–orbit coupling.", "The remaining notes are on the crystal's structure and ground state.", "The ground state's two gaps alone don't show whether spin–orbit coupling has inverted the bands.", "The magnetic orders were compared without spin–orbit coupling, which is strong on Ta, and can change which is lowest.", "r²SCAN+rVV10 can choose the wrong magnetic order, or give one to a crystal that really has none."], "caution": "The crystal's structure or ground state is in some doubt; see the notes after the results.", "values": {"highest_mode_slope_cm-1_per_GPa": 1.3, "highest_mode_gruneisen_parameter": 0.18, "least_gruneisen_parameter_of_modes_from_50_cm-1": 0.18, "modes": [{"frequency_cm-1": 140, "symmetry": "E", "allowed_in": "Raman and infrared", "gruneisen_parameter": 0.6, "slope_cm-1_per_GPa": 2.4, "kinetic_energy_and_motion": "Se 100%"}, {"frequency_cm-1": 213, "symmetry": "E", "allowed_in": "Raman and infrared", "gruneisen_parameter": 0.3, "slope_cm-1_per_GPa": 1.8, "kinetic_energy_and_motion": "Se 53%, Ta 47%"}, {"frequency_cm-1": 240, "symmetry": "A1", "allowed_in": "Raman and infrared", "gruneisen_parameter": 0.5, "slope_cm-1_per_GPa": 3.3, "kinetic_energy_and_motion": "Se 100%"}, {"frequency_cm-1": 260, "symmetry": "A1", "allowed_in": "Raman and infrared", "gruneisen_parameter": 0.18, "slope_cm-1_per_GPa": 1.3, "kinetic_energy_and_motion": "Se 53%, Ta 47%; stretches Ta–Se"}], "bulk_modulus_GPa": 36, "percent_change_of_axes_for_1_percent_of_volume": {"a": 0.13, "c": 0.74}}, "measured": ["Measured on TaSe2 (phase not stated): bulk modulus 44 GPa."], "structure": {"cell": {"a": 3.452, "c": 19.481}, "sites": [["Ta", "3a", 0, 0, 0], ["Se", "3a", 0, 0, 0.2479], ["Se", "3a", 0, 0, 0.419]], "relaxed_in": "r²SCAN+rVV10", "starting_structure": "a calculated one from the Materials Project"}, "ground_state": {"method": "r²SCAN+rVV10", "program": "dft", "energy_above_hull_meV_per_atom": 0, "magnetic_order": "antiferromagnetic"}, "notes_on_the_results": {"notes": ["A separate calculation of its harmonic spectrum, by frozen waves, found no imaginary mode at its own wavevectors.", "The remaining notes are on the crystal's structure and ground state.", "In its magnetic order, a distortion shifts atoms by up to 0.01 Å, which is averaged out in the structure that is given.", "Calculated moments can open a gap as narrow as this crystal's in one that is really a metal, as r²SCAN's do in TaSe₂, though a real gap may also be wider."]}, "run_times": {"this_property": ["r²SCAN+rVV10 relaxation in a fixed cell, 7 runs (12 atoms, 180 k-points, spin-polarised): from 66 s (1 step) to 4.5 min (7 steps) on 16 vCPUs, summing to 18 min.", "r²SCAN+rVV10 finite-difference Γ-point phonons with their ground state, 3 runs (12 atoms, 180 k-points, spin-polarised): 29 to 68 min each on 16 vCPUs (AMD EPYC), summing to 2.2 h.", "Together these used 39 vCPU-hours."]}}